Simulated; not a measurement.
{"formula": "V12CoSi3", "space_group": "Pmmm", "property": "orbital make-up of the electronic states", "method": {"name": "r²SCAN, with Löwdin's projections of the states", "program": "our DFT code", "known_error": "In our tests on 61 crystals, our DFT code and VASP agreed within 0.05 eV on a centre and 1 point on a share nine times in ten, but another choice of orbitals often changes a share by 10 to 60% of itself, and typically moves a centre by 0.1 eV, or by 0.3 for an early metal's d and 0.7 for a metal's p."}, "notes": ["Our DFT code projects the states on free atoms' orbitals, made orthogonal by Löwdin's method, and our own script averages over energy, so counts and shares are approximate.", "A shell's centre is the mean energy of the middle 80% of its filled states, over all its element's atoms, and its marks are the means around their 10% and 90% points. Its count includes its share of the bonds, so a formally empty shell has one too.", "Energies are from the Fermi level, and states are counted down to −12 eV, or −17 for V 3d and Si 3p. A shell may have gaps between its marks, so its centre is a mean and needn't be a level. Weight in a distant band can pull a mark far out, and the centre too.", "Densities of states are of both spins, and are converged to about 5%, except beside narrow peaks and in dips. Those at the Fermi level are averaged over about 0.1 eV, so beside a steep edge they take in its tail.", "The rest of the states lies in shells that aren't named, such as most elements' outer s, or in no orbital, as between the atoms. Most metals' empty p shells aren't projected on, so their neighbours' counts and shares take in part of that weight.", "The remaining notes are on the crystal's structure and ground state.", "r²SCAN puts the magnetic metals Cr, Fe and Co too low in energy beside many of their compounds, so one that has been made can seem unstable, most of all where that element is among its competing phases."], "values": {"filled_shells": {"V 3d": {"electrons_per_atom": 4.0, "centre_eV": -1.7, "lower_mark_eV": -3.9, "upper_mark_eV": -0.3}, "Co 3d": {"electrons_per_atom": 7.8, "centre_eV": -2.31, "lower_mark_eV": -3.3, "upper_mark_eV": -1.1}, "Si 3p": {"electrons_per_atom": 3.2, "centre_eV": -3.68, "lower_mark_eV": -5.3, "upper_mark_eV": -1.6}}, "states_at_the_fermi_level_per_eV_per_atom": 0.92, "mean_states_per_eV_per_atom_in_ranges_from_the_fermi_level": {"−1.5 to 0 eV": 1.15, "−0.3 to 0 eV": 1.11, "0 to 0.3 eV": 0.91, "0 to 1.5 eV": 0.76}, "shares_at_the_fermi_level_percent": {"V 3d": 83, "Co 3d": 4, "Si 3p": 3, "the rest": 10}, "states_at_the_fermi_level_per_eV_per_atom_of_its_element": {"V 3d": 1.02, "Co 3d": 0.54, "Si 3p": 0.15}}, "structure": {"cell": {"a": 4.645, "b": 4.659, "c": 9.347}, "sites": [["V", "2m", 0, 0.2528, 0], ["V", "2n", 0, 0.2436, 0.5], ["V", "2s", 0.5, 0, 0.1168], ["V", "2s", 0.5, 0, 0.3693], ["V", "4x", 0.2505, 0.5, 0.248], ["Co", "1f", 0.5, 0.5, 0], ["Si", "1h", 0.5, 0.5, 0.5], ["Si", "2q", 0, 0, 0.2506]], "relaxed_in": "r²SCAN", "starting_structure": "a guess, made by putting other elements into another crystal's structure, and relaxing or resizing it with learned potentials"}, "ground_state": {"method": "r²SCAN", "program": "our DFT code", "energy_above_hull_meV_per_atom": 6, "magnetic_order": "none"}, "notes_on_the_results": {"notes": ["Within 1.5 eV of the Fermi level the density of states, per eV and atom and averaged over about 0.1 eV, is highest (1.37) at −1.25 eV. Within 1.5 eV of the Fermi level it is lowest (0.51) at +0.70 eV."]}, "run_times": {"this_property": ["Our DFT code, r²SCAN single point with density of states (16 atoms, 256 k-points, 1,372-point k-mesh for the density of states): 49 s on 16 vCPUs (AMD EPYC)."]}}